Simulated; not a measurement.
{"formula": "CaZn(AsO4)(OH)", "space_group": "P2_12_12_1", "property": "orbital make-up of the electronic states", "method": {"name": "r²SCAN, with Löwdin's projections of the states", "program": "our DFT code", "known_error": "In our tests on 61 crystals, our DFT code and VASP agreed within 0.05 eV on a centre and 1 point on a share nine times in ten, but another choice of orbitals often changes a share by 10 to 60% of itself, and typically moves a centre by 0.1 eV, or by 0.3 for an early metal's d and 0.7 for a metal's p."}, "notes": ["Our DFT code projects the states on free atoms' orbitals, made orthogonal by Löwdin's method, and our own script averages over energy, so counts and shares are approximate.", "A shell's centre is the mean energy of the middle 80% of its filled states, over all its element's atoms, and its marks are the means around their 10% and 90% points. Its count includes its share of the bonds, so a formally empty shell has one too.", "What a shell has below the lowest energy that is counted, as in the 2s bands of N, O and F, is left out, so its count can be short.", "In our tests against measurement (in arXiv:1505.05245 and arXiv:2007.11150), r²SCAN put the d states of Zn and Cd 1.6 to 3.2 eV too high.", "Energies are from the valence-band top, and states are counted down to −12 eV, or −17 for Zn 3d and As 4s. A shell may have gaps between its marks, so its centre is a mean and needn't be a level. Weight in a distant band can pull a mark far out, and the centre too.", "The shares of the highest filled and the lowest empty state are means over any states that are degenerate with them. Those within 0.3 eV can differ, since a flatter band nearby can outweigh that state.", "The empty d shell of Ca is projected on for the shares, and not for the counts.", "The d shell of Ca is wide enough to take in part of the neighbours' states, so its weight in the filled states can be too high.", "The remaining notes are on the crystal's structure and ground state.", "The gap in r²SCAN is typically 20 to 30% too narrow, by our tests."], "caution": "Some of these results are doubtful; see the notes after them.", "values": {"filled_shells": {"Zn 3d": {"electrons_per_atom": 9.9, "centre_eV": -4.1, "lower_mark_eV": -5.4, "upper_mark_eV": -1.9}, "H 1s": {"electrons_per_atom": 0.3, "centre_eV": -6.38, "lower_mark_eV": -7.6, "upper_mark_eV": -3.6}, "As 4s": {"electrons_per_atom": 0.5, "centre_eV": -8.83, "lower_mark_eV": -9.1, "upper_mark_eV": -7.2}, "As 4p": {"electrons_per_atom": 1.2, "centre_eV": -5.02, "lower_mark_eV": -6.1, "upper_mark_eV": -3.1}, "O 2p": {"electrons_per_atom": 5.1, "centre_eV": -2.92, "lower_mark_eV": -6.3, "upper_mark_eV": -1.0}}, "shares_within_0.3_eV_of_the_valence_band_top_percent": {"O 2p": 73, "Zn 3d": 23, "Ca 3d": 1, "the rest": 3}, "shares_within_0.3_eV_of_the_conduction_band_bottom_percent": {"O 2p": 17, "As 4s": 17, "H 1s": 2, "Ca 3d": 1, "Zn 3d": 1, "the rest": 62}, "shares_of_the_highest_filled_state_percent": {"O 2p": 74, "Zn 3d": 23, "Ca 3d": 1, "the rest": 2}, "shares_of_the_lowest_empty_state_percent": {"As 4s": 16, "O 2p": 14, "H 1s": 2, "Ca 3d": 1, "Zn 3d": 1, "the rest": 66}}, "structure": {"cell": {"a": 5.921, "b": 7.495, "c": 9.03}, "sites": [["Ca", "4a", 0.0239, 0.1308, 0.1718], ["Zn", "4a", 0.2423, 0.2643, 0.5062], ["H", "4a", 0.0215, -0.0061, 0.4796], ["As", "4a", 0.0172, 0.6239, 0.6766], ["O", "4a", 0.0082, 0.1078, 0.4271], ["O", "4a", 0.0108, 0.948, 0.9425], ["O", "4a", 0.0915, 0.7929, 0.5622], ["O", "4a", 0.2309, 0.1519, 0.7324], ["O", "4a", 0.2433, 0.6035, 0.791]], "relaxed_in": "r²SCAN", "starting_structure": "a measured one from the Crystallography Open Database"}, "ground_state": {"method": "r²SCAN", "program": "our DFT code", "energy_above_hull_meV_per_atom": 0, "magnetic_order": "none"}, "notes_on_the_results": {"notes": ["The rest of the states lies in shells that aren't named, such as most elements' outer s, or in no orbital, as between the atoms. At the conduction-band bottom it is so large that the named shells are a poor description. Most metals' empty p shells aren't projected on, so their neighbours' counts and shares take in part of that weight."]}, "run_times": {"this_property": ["Our DFT code, r²SCAN single point with density of states, 2 runs (36 atoms, 60 k-points, 480-point k-mesh for the density of states): 2.0 to 2.1 min each on 16 vCPUs (AMD EPYC).", "Of these, the runs added for the analysis of the shells (methods run: r²SCAN) used 32 vCPU-minutes.", "Of these, the runs added for the analysis of the band edges (methods run: r²SCAN) used 34 vCPU-minutes.", "A calculation may also rest on runs that weren't added for it."]}}